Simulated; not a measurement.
{"formula": "RbBeP", "space_group": "Pnma", "property": "band gap", "method": {"name": "HSE06, without phonons or spin–orbit coupling, but for the values that name the coupling", "program": "dft", "known_error": "In our tests on 150 semiconductors to which it gave 1 to 4 eV, HSE06 missed the measured gap by 0.3 eV on average, and was up to about 1 eV too narrow in ionic ones."}, "notes": ["Coordinates of k are in the reciprocal axes of the conventional cell."], "values": {"band_gap_eV": 2.77, "gap_type": "indirect", "valence_top_at": "Γ", "conduction_bottom_at": "zone-boundary point k = (0, 0.5, 0.5)", "least_direct_gap_eV": 2.84, "least_direct_gap_at": "Γ", "band_gap_with_spin_orbit_eV": 2.77}, "structure": {"cell": {"a": 6.196, "b": 3.727, "c": 12.577}, "sites": [["Rb", "4c", 0.0936, 0.25, 0.1611], ["Be", "4c", 0.0626, 0.25, 0.4654], ["P", "4c", 0.3655, 0.25, 0.8939]], "relaxed_in": "r²SCAN+rVV10", "starting_structure": "a calculated one from the Open Quantum Materials Database"}, "ground_state": {"method": "r²SCAN+rVV10", "program": "dft", "energy_above_hull_meV_per_atom": 0, "band_gap_eV": 2.32, "magnetic_order": "none"}, "notes_on_the_results": {"notes": ["Spin–orbit coupling doesn't change the gap in r²SCAN on this structure, and so is taken not to change HSE06's."]}, "run_times": {"this_property": ["HSE06 single point with band energies (12 atoms, 30 k-points, bands at 9 k-points): 13 s on 16 vCPUs (AMD EPYC).", "r²SCAN single point, 2 runs (12 atoms): 5 s (30 k-points) and 10 s (150 k-points) on 4 vCPUs (AMD EPYC).", "r²SCAN single point with band energies (12 atoms, 30 k-points, bands at 79 k-points): 9 s on 16 vCPUs (AMD EPYC).", "r²SCAN single point with band energies (12 atoms, 30 k-points, bands at 25 k-points): 7 s on 4 vCPUs (AMD EPYC).", "r²SCAN+SOC single point with band energies (12 atoms, 30 k-points, with a search for the band edges over many further k-points): 11 s on 16 vCPUs (AMD EPYC).", "Together these used 10 vCPU-minutes.", "Of these, the runs added for a study of the band edges with spin–orbit coupling (methods run: r²SCAN, r²SCAN+SOC) used 6.8 vCPU-minutes.", "A calculation may also rest on runs that weren't added for it."]}}